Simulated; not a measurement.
{"formula": "Sr4CrMoO8", "space_group": "C2/m", "property": "relaxed structure and formation energy", "method": {"name": "r²SCAN+U (U = 1 eV on Cr and 2.7 eV on Mo)", "program": "dft", "known_error": "On oxides and halides with a U in our tests, it missed measured formation enthalpies by 0.03 eV per atom and volumes by 1% on average. Its competing phases and elements may have used any of our builds. Put on one zero, their energies agreed within 0.13 meV per atom in nine of ten, but about one magnetic run in fifty ended in another state."}, "notes": ["A learned potential took the relaxation's first steps, and DFT finished it. No distortion of lower symmetry was looked for, except any that an order of spins or orbitals brings, so the crystal may be unstable against one.", "The hull is built from a list of measured and predicted phases of these elements, in the same method. Most of those were relaxed by a learned potential and then loosely by DFT, which in a few left the potential's cell as it was.", "The energies of the metals with a U, and of O₂, F₂ and Cl₂, each have a shift that is fitted to measured formation enthalpies.", "A label such as Sr1 counts that element's sites, in the structure's order.", "The formation energy is relative to fcc Sr (ferromagnetic in r²SCAN, unlike the real metal; the moments lower that metal by about 8 meV per Sr atom), Cr's fitted energy, Mo's fitted energy and O₂'s fitted energy.", "Our list of phases has no other structure of this formula, so none was compared.", "Its gap is called direct or indirect in the zone of the magnetic cell, which is twice as large as the crystal's primitive cell and folds its bands.", "The gap in r²SCAN+U may be too narrow, but a U on Mo or W can also open a gap in a crystal that is really a metal.", "r²SCAN+U can choose the wrong magnetic order, or give one to a crystal that really has none."], "caution": "Some of these results are doubtful; see the notes after them.", "structure": {"cell": {"a": 5.483, "b": 12.734, "c": 5.48, "beta": 91.37}, "sites": [["Sr", "4g", 0, 0.3512, 0], ["Sr", "4h", 0, 0.1462, 0.5], ["Cr", "2a", 0, 0, 0], ["Mo", "2d", 0, 0.5, 0.5], ["O", "4g", 0, 0.1596, 0], ["O", "4h", 0, 0.3394, 0.5], ["O", "4i", 0.247, 0, 0.7503], ["O", "4i", 0.255, 0, 0.2534]], "relaxed_in": "r²SCAN+U (U = 1 eV on Cr and 2.7 eV on Mo)", "before_relaxation": {"source": "a guess, made by putting other elements into another crystal's structure, and relaxing or resizing it with learned potentials", "space_group": "C2/m", "cell": {"a": 5.493, "b": 12.656, "c": 5.492, "beta": 91.28}, "sites": [["Sr", "4g", 0, 0.3518, 0], ["Sr", "4h", 0, 0.1454, 0.5], ["Cr", "2a", 0, 0, 0], ["Mo", "2d", 0, 0.5, 0.5], ["O", "4g", 0, 0.1598, 0], ["O", "4h", 0, 0.3399, 0.5], ["O", "4i", 0.2481, 0, 0.7504], ["O", "4i", 0.2536, 0, 0.2532]]}}, "values": {"formation_energy_eV_per_atom": -2.851, "energy_above_hull_meV_per_atom": 0, "band_gap_eV": 1.33, "gap_is_direct": false, "least_direct_gap_eV": 1.4, "density_g_per_cm3": 5.44, "volume_Å3_per_atom": 13.66, "magnetic_order": "antiferromagnetic", "kind_of_order_is_decided_in_this_method": true, "net_moment_μB_per_formula_unit": 0.0, "dimensions_of_bonding": 3, "is_polar": false, "nearest_neighbours_Å": {"Mo–O": 1.88, "Cr–O": 1.95, "Sr–O": 2.44}, "neighbours": {"Sr1 and Sr2": "9 O at 2.44 to 2.75 Å", "Cr": "6 O (4 at 1.95 and 2 at 2.03 Å) [CrO₆ octahedron]", "Mo": "6 O (2 at 1.88, 2 at 1.97 and 2 at 2.04 Å) [MoO₆ octahedron]", "O1": "1 Cr at 2.03 Å and 5 Sr (1 at 2.44, 2 at 2.74 and 2 at 2.75 Å)", "O2": "1 Mo at 2.04 Å and 5 Sr (1 at 2.46, 2 at 2.74 and 2 at 2.75 Å)", "O3 and O4": "1 Cr at 1.95 Å, 1 Mo at 1.88 to 1.97 Å (Cr–O–Mo 179 to 180°) and 4 Sr at 2.66 to 2.72 Å"}, "shortest_distances_of_other_pairs_Å": {"Sr–Cr": 3.31, "Sr–Mo": 3.31, "Sr–Sr": 3.72, "Cr–Mo": 3.83}, "lowest_mixture_of_other_formulas": [{"formula": "Sr2CrMoO6", "space_group": "I4/mmm", "share_of_atoms": 0.714, "formation_energy_eV_per_atom": -2.732, "structure_is_from": "the Materials Project"}, {"formula": "SrO", "space_group": "Fm-3m", "share_of_atoms": 0.286, "formation_energy_eV_per_atom": -3.05, "structure_is_from": "the Materials Project"}], "energy_above_that_mixture_meV_per_atom": -28}, "notes_on_the_results": {"notes": ["Through its 9 O, Sr1 shares faces with 5 Sr, 2 Cr and 2 Mo, edges with 4 Sr, and corners with 8 Sr and 1 Cr. Through its 9 O, Sr2 shares faces with 5 Sr, 2 Cr and 2 Mo, edges with 4 Sr, and corners with 8 Sr and 1 Mo. Through its 6 O, Cr shares faces with 8 Sr, and corners with 2 Sr and 4 Mo. Through its 6 O, Mo shares faces with 8 Sr, and corners with 2 Sr and 4 Cr.", "The relaxed crystal is itself among the listed phases, one built by analogy with a form of Sr₄FeMoO₈.", "Occupations of the d shells' natural orbitals, out of 1 for each spin, with U = 1 eV on Cr and 2.7 eV on Mo: Cr, majority 0.98, 0.97, 0.95, 0.33, 0.29 and minority 0.26, 0.23, 0.13, 0.11 × 2; Mo, majority 0.98, 0.40, 0.38, 0.37 × 2 and minority 0.38, 0.37, 0.32, 0.30, 0.27.", "The electrons with a U may settle in several states, and this is the lowest that a search found in this cell."]}, "run_times": {"relaxation_and_ground_state": ["The learned potential PET-OMat, first guess at the structure, which DFT may not use (14 atoms): 9 s on 4 vCPUs (AMD EPYC).", "r²SCAN+U single point, 9 runs (14 atoms): from 11 s (64 k-points, light settings) to 23 s (90 k-points, spin-polarised, light settings) on 4 vCPUs (AMD EPYC), summing to 2.7 min.", "r²SCAN+U single point, 12 runs (spin-polarised): from 8 s (28 atoms, 18 k-points, light settings) to 41 s (28 atoms, 120 k-points) on 16 vCPUs (AMD EPYC), summing to 3.4 min.", "r²SCAN+U search for the lowest filling of the orbitals, 2 runs (spin-polarised, light settings): 24 s (28 atoms, 12 k-points) and 2.8 min (14 atoms, 20 k-points) on 4 vCPUs (AMD EPYC).", "r²SCAN+U relaxation, 2 runs (spin-polarised): 23 s (14 atoms, 108 k-points, 8 steps) and 28 s (28 atoms, 36 k-points, 6 steps) on 16 vCPUs (AMD EPYC).", "r²SCAN+U single point with band energies, 2 runs (28 atoms, 120 k-points, spin-polarised): 71 s (bands at 81 k-points) and 95 s (bands at 126 k-points) on 16 vCPUs (AMD EPYC).", "Together these used 2.3 vCPU-hours."]}}